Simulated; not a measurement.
{"formula": "BaYCuSi3", "space_group": "Fmmm", "property": "relaxed structure and formation energy", "method": {"name": "r²SCAN", "program": "dft", "known_error": "On alloys and other crystals with few anions or none in our tests, it missed measured formation enthalpies by 0.05 eV per atom and volumes by 1.5% on average. Its competing phases and elements may have used any of our builds. Put on one zero, their energies agreed within 0.13 meV per atom in nine of ten, but about one magnetic run in fifty ended in another state."}, "notes": ["A learned potential took the relaxation's first steps, and DFT finished it. No distortion of lower symmetry was looked for, except any that an order of spins or orbitals brings, so the crystal may be unstable against one.", "The hull is built from a list of measured and predicted phases of these elements, in the same method. Most of those were relaxed by a learned potential and then loosely by DFT, which in a few left the potential's cell as it was.", "In our tests the cohesive energies of 22 transition metals missed by 0.4 eV per atom on average, and a compound carries its elements' errors in proportion.", "The states at the Fermi level are averaged over about 0.1 eV.", "A label such as Si1 counts that element's sites, in the structure's order.", "Our list of phases has no other structure of this formula, so none was compared."], "values": {"formation_energy_eV_per_atom": -0.541, "energy_above_hull_meV_per_atom": 108, "cohesive_energy_eV_per_atom": 4.55, "band_gap_eV": 0.0, "states_at_fermi_level_per_eV_per_atom": 0.46, "unenhanced_sommerfeld_coefficient_mJ_per_K2_per_mol_of_atoms": 1.07, "density_g_per_cm3": 4.74, "volume_Å3_per_atom": 21.85, "magnetic_order": "none", "dimensions_of_bonding": 3, "is_polar": false, "nearest_neighbours_Å": {"Cu–Si": 2.3, "Si–Si": 2.32, "Y–Si": 3.12, "Ba–Cu": 3.27}, "neighbours": {"Ba": "4 Cu at 3.27 Å and 8 Si (4 at 3.30 and 4 at 3.33 Å)", "Y": "10 Si (2 at 3.12, 4 at 3.19 and 4 at 3.27 Å) and 2 Cu at 3.33 Å", "Cu": "3 Si (2 at 2.30 and 1 at 2.59 Å, the nearest two 117° apart), 4 Ba at 3.27 Å and 2 Y at 3.33 Å", "Si1": "2 Si at 2.38 Å, 1 Cu at 2.59 Å, 2 Y at 3.12 Å and 4 Ba at 3.30 Å", "Si2": "1 Cu at 2.30 Å, 2 Si at 2.32 and 2.38 Å, 4 Y (2 at 3.19 and 2 at 3.27 Å) and 2 Ba at 3.33 Å"}, "lowest_mixture_of_other_formulas": [{"formula": "Ba2CuSi3", "space_group": "Fddd", "share_of_atoms": 0.5, "formation_energy_eV_per_atom": -0.499, "structure_is_by_analogy": true}, {"formula": "Y2CuSi3", "space_group": "Fmmm", "share_of_atoms": 0.5, "formation_energy_eV_per_atom": -0.8, "structure_is_from": "OQMD"}], "energy_above_that_mixture_meV_per_atom": 108}, "structure": {"cell": {"a": 8.089, "b": 8.94, "c": 14.506}, "sites": [["Ba", "8f", 0.25, 0.25, 0.25], ["Y", "8h", 0, 0.237, 0], ["Cu", "8i", 0, 0, 0.337], ["Si", "8i", 0, 0, 0.1582], ["Si", "16n", 0.2418, 0, 0.4202]], "relaxed_in": "r²SCAN", "before_relaxation": {"source": "a calculated one from the Open Quantum Materials Database", "space_group": "Fmmm", "cell": {"a": 8.14, "b": 8.916, "c": 14.541}, "sites": [["Ba", "8f", 0.25, 0.25, 0.25], ["Y", "8h", 0, 0.2374, 0], ["Cu", "8i", 0, 0, 0.3373], ["Si", "8i", 0, 0, 0.1597], ["Si", "16n", 0.2441, 0, 0.4201]]}}, "notes_on_the_results": {"notes": ["The formation energy is relative to bcc Ba, hcp Y (ferromagnetic in r²SCAN, unlike the real metal; the moments lower that metal by about 40 meV per Y atom), fcc Cu and diamond Si.", "No lower state came from starting with parallel or opposed spins."]}, "run_times": {"relaxation_and_ground_state": ["The learned potential PET-MAD, first guess at the structure, which DFT may not use (12 atoms): 19 s on 4 vCPUs (AMD EPYC).", "r²SCAN single point, 7 runs (12 atoms): from 14 s (128 k-points, light settings) to 49 s (128 k-points, spin-polarised, light settings) on 4 vCPUs (Intel Xeon), summing to 2.8 min.", "r²SCAN single point, 5 runs: from 9 s (24 atoms, 64 k-points, spin-polarised, light settings) to 25 s (24 atoms, 72 k-points, spin-polarised, light settings) on 16 vCPUs, summing to 70 s.", "r²SCAN relaxation (12 atoms, 144 k-points, 6 steps): 13 s on 16 vCPUs (Intel Xeon).", "r²SCAN single point with band energies (12 atoms, 189 k-points, bands at 160 k-points): 12 s on 16 vCPUs (AMD EPYC).", "Together these used 38 vCPU-minutes."]}}